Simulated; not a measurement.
{"formula": "ScGaS2", "space_group": "P6_3/mmc", "property": "refractive index and optical absorption", "method": {"name": "r²SCAN by independent particles, moved to HSE06's gap, without excitons, local fields, phonons or spin–orbit coupling", "program": "dft", "known_error": "In our tests on 54 crystals with direct gaps over 1.2 eV, it missed the refractive index measured below the gap by 3% on average, while Abbe numbers were about a quarter too high, and absorption near the edge was often only half the measured."}, "caution": "Some of these results are doubtful; see the notes after them.", "structure": {"cell": {"a": 3.716, "c": 14.054}, "sites": [["Sc", "2a", 0, 0, 0], ["Ga", "2c", "1/3", "2/3", 0.25], ["S", "4f", "1/3", "2/3", 0.6034]], "relaxed_in": "r²SCAN", "starting_structure": "a calculated one from the Alexandria database"}, "values": {"refractive_index_at_long_wavelengths": 2.89, "electronic_permittivity": 8.35, "refractive_index_at_589_nm": 3.19, "refractive_index_at_589_nm_by_polarisation": {"across c": 3.11, "along c": 3.35}, "birefringence_at_long_wavelengths": 0.168, "birefringence_at_589_nm": 0.239, "abbe_number": null, "onset_of_direct_absorption_at_1_per_μm_eV": 2.63, "onset_above_band_gap_eV": 1.64, "onset_of_direct_absorption_at_10_per_μm_eV": 2.98, "direct_absorption_at_589_nm_per_μm": 0.045, "efficiency_of_an_ideal_solar_cell_0.5_μm_thick_by_direct_absorption_percent": 3.4}, "ground_state": {"method": "r²SCAN", "program": "dft", "energy_above_hull_meV_per_atom": 162, "magnetic_order": "none"}, "notes_on_the_results": {"notes": ["Every transition is moved up by 0.67 eV, which makes the least direct gap 1.95 eV, as in HSE06. The band gap in HSE06 is 0.99 eV, and without phonons nothing is absorbed between the two.", "The transition across r²SCAN's least direct gap, at Γ, is weak: its Kane energy 2|p|²/m is 0.03 eV, as a mean over polarisations (0.04 across c and 0.00 along c). That is summed over the 4 transitions within about 0.03 eV of the lowest. The first transition at that point whose mean Kane energy is 1 eV or more lies 1.66 eV higher.", "Direct absorption that is under 1 per μm, but can still matter in a thick piece, begins at the least direct gap of 1.95 eV.", "Some polarisation reaches 1 per μm at 2.52 eV, and at 2.77 eV all of them do, a spread of 0.25 eV. By axis, it is first reached at 2.77 eV across c and 2.52 eV along c.", "Up to 9 eV, the mean ε₂, smoothed by 0.1 eV, has peaks of 20 at 4.2 eV and 19 at 5.3 eV.", "Light of 589 nm lies above the direct gap, so the index there is the real part of a complex one, which we haven't tested and which can change fast with the wavelength. The mean index rises by 0.3148 from 656 to 486 nm, for an Abbe number of 7.0, which doesn't count, since the crystal absorbs at or near those wavelengths.", "Sunlight (AM1.5G) offers 48.7 mA/cm² above the band gap of 0.99 eV, of which a film 500 nm thick on a mirror, with no reflection at its front, absorbs 5.8 by direct transitions. With only the radiative loss of a perfect absorber with that gap, a film's efficiency would be 3.4%. With so indirect a gap a real film also absorbs with a phonon's help, as silicon does, and could be far more efficient.", "The onsets share the error of HSE06's gap. In our tests on 27 semiconductors to which it gave under 1 eV, HSE06 missed the measured gap by 0.2 eV on average.", "The remaining notes are on the crystal's structure and ground state.", "At its size, the gap in r²SCAN is typically 20 to 40% too narrow, by our tests, and can be under half the real one."]}, "run_times": {"this_property": ["HSE06 single point with band energies (8 atoms, 98 k-points, bands at 4 k-points): 16 s on 16 vCPUs (AMD EPYC).", "r²SCAN single point with independent-particle optics (8 atoms, 300 k-points, 79 bands, k·p interpolation between the k-points): 31 s on 4 vCPUs (AMD EPYC).", "r²SCAN single point with independent-particle optics (8 atoms, 300 k-points, 1 k-point for the optics, 22 empty bands): 9 s on 4 vCPUs (AMD EPYC).", "Together these used 6.9 vCPU-minutes."]}}